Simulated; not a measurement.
{"formula": "C8H4N2O2", "space_group": "P2_1/c", "property": "Bader charges", "method": {"name": "r²SCAN+rVV10, with Bader's analysis of the density", "program": "our DFT code", "known_error": "In our tests on over 100 crystals, our DFT code's and VASP's mean charges of an element differed by 0.01 e in the median, and by about 0.3 e at most, in perchlorates, where our DFT code's match a calculation with all the electrons."}, "notes": ["Sites are numbered by element in the order of the structure's list, and are given only where an element's atoms differ by 0.05 e or more.", "A Bader charge is not an oxidation state: in a salt it's usually smaller, and in an alloy it also counts how the atoms share the space.", "Our own script averages the atoms' charges, and gives any maximum of the density on a bond between two like atoms of a non-metal or metalloid to those atoms.", "The remaining notes are on the crystal's structure and ground state.", "In a crystal of molecules, the gap in r²SCAN+rVV10 was typically 35 to 45% narrower than by G₀W₀ in our tests."], "structure": {"cell": {"a": 7.313, "b": 3.603, "c": 11.964, "beta": 98.4}, "sites": [["C", "4e", 0.0476, 0.1369, 0.392], ["C", "4e", 0.1252, 0.0104, 0.5973], ["C", "4e", 0.1661, 0.1397, 0.4927], ["C", "4e", 0.4001, 0.2171, 0.6231], ["H", "4e", 0.0867, 0.2387, 0.3138], ["H", "4e", 0.4615, 0.6928, 0.3438], ["O", "4e", 0.3435, 0.227, 0.0108], ["N", "4e", 0.2803, 0.0654, 0.678]], "relaxed_in": "r²SCAN+rVV10", "starting_structure": "a measured one from the Crystallography Open Database"}, "values": {"mean_charges_e": {"C": 0.53, "H": 0.16, "O": -1.15, "N": -1.27}, "charges_of_unlike_sites_e": {"C1": 0.04, "C2": 0.43, "C3": 0.43, "C4": 1.21, "H1": 0.13, "H2": 0.19}, "mean_basin_volumes_Å3": {"C": 8.9, "H": 5.8, "O": 13.8, "N": 16.8}}, "ground_state": {"method": "r²SCAN+rVV10", "program": "our DFT code", "energy_above_hull_meV_per_atom": 303, "magnetic_order": "none"}, "run_times": {"this_property": ["Our DFT code, r²SCAN+rVV10 single point with Bader charges (32 atoms, 120 k-points): 19 s on 16 vCPUs (AMD EPYC)."]}}